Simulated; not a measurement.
{"formula": "Y6C3SeS2", "space_group": "C2/m", "property": "band gap under pressure", "method": {"name": "r²SCAN, from cells of slightly less and more volume with the shape and atoms relaxed, at 0 K", "program": "dft", "known_error": "In our tests of r²SCAN on nine mostly stiff crystals without moments, the gap's dE/d ln V was on average 1.0 eV from the measured one and its dE/dP 7 meV per GPa, though a soft crystal's error per GPa can be many times that."}, "caution": "The crystal's structure or ground state is in some doubt; see the notes after the results.", "structure": {"cell": {"a": 16.783, "b": 3.737, "c": 7.743, "beta": 106.1}, "sites": [["Y", "4i", 0.1588, 0, 0.1048], ["Y", "4i", 0.1773, 0, 0.5625], ["Y", "4i", 0.4907, 0, 0.777], ["C", "2a", 0, 0, 0], ["C", "4i", 0.3325, 0, 0.6681], ["Se", "2c", 0, 0, 0.5], ["S", "4i", 0.3332, 0, 0.1664]], "relaxed_in": "r²SCAN", "starting_structure": "a calculated one from the Alexandria database"}, "values": {"gap_slope_with_pressure_meV_per_GPa": -27.5, "gap_slope_with_log_volume_eV": 2.95, "least_direct_gap_slope_with_log_volume_eV": 2.57, "hydrostatic_bulk_modulus_GPa": 107}, "ground_state": {"method": "r²SCAN", "program": "dft", "energy_above_hull_meV_per_atom": 5, "band_gap_eV": 0.12, "magnetic_order": "none"}, "notes_on_the_results": {"notes": ["With 1% less and more volume (steps of 0.01 in ln V), and the shape and atoms relaxed, the pressure changes by +1.09 and −1.05 GPa, which is a bulk modulus of 107 GPa. Each 1% of volume changes a by 0.35%, b by 0.33% and c by 0.33%, and the angles too.", "The r²SCAN gap changes by −30 meV when squeezed and by +29 meV when stretched, so dE/d ln V is 2.95 eV and dE/dP is −27.5 meV per GPa.", "The least direct gap changes by −26 meV when squeezed and by +25 meV when stretched, so its dE/d ln V is 2.57 eV and its dE/dP is −24.0 meV per GPa.", "The remaining notes are on the crystal's structure and ground state.", "In r²SCAN, a gap as narrow as this crystal's is often half the real one, or less."]}, "run_times": {"this_property": ["r²SCAN relaxation in a fixed cell, 7 runs (12 atoms, 160 k-points): from 7 s (1 step) to 15 s (4 steps) on 16 vCPUs (AMD EPYC), summing to 85 s.", "r²SCAN single point with band energies, 3 runs (12 atoms): from 11 s to 16 s (both of those: 96 k-points, bands at 179 k-points) on 16 vCPUs (AMD EPYC), summing to 42 s.", "Together these used 34 vCPU-minutes."]}}